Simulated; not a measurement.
{"formula": "Cu2HgGeTeSe3", "space_group": "Cm", "property": "quasiparticle band gap", "method": {"name": "G₀W₀ from HSE06 with the DFT code's correction for the incomplete basis, without phonons or spin–orbit coupling", "program": "The DFT code, with the basis correction from", "known_error": "In our tests on 40 compounds of Cu, G₀W₀ from HSE06 with the basis correction and the self-energy's diagonal alone missed 27 measured band gaps by 0.2 eV on average (by 5% in the median) and by 0.9 at worst, and was too wide in 20 and too narrow in 7. It lay from 0.15 eV above to 0.96 eV above the 13 measured optical gaps, which excitons can lower, and differed from them by 14% in the median. Spin–orbit coupling was included in 1 of those tests."}, "notes": ["Spin–orbit coupling on Hg and Te can narrow the gap by tenths of an eV or more where their p or d states form a band edge, above all a degenerate one.", "The remaining notes are on the crystal's structure and ground state.", "r²SCAN+rVV10 puts Cu's and Ag's filled d levels too high, so such a compound's gap is typically 0.6 to 1.1 eV too narrow, and can close."], "structure": {"cell": {"a": 8.31, "b": 8.282, "c": 6.941, "beta": 126.05}, "sites": [["Cu", "4b", 0, 0.236, 0], ["Hg", "2a", 0.49, 0, 0.483], ["Ge", "2a", 0.9752, 0, 0.4796], ["Te", "2a", 0.3611, 0, 0.7716], ["Se", "2a", 0.8885, 0, 0.7549], ["Se", "4b", 0.3536, 0.2706, 0.2137]], "relaxed_in": "r²SCAN+rVV10", "starting_structure": "a calculated one from the Open Quantum Materials Database"}, "values": {"band_gap_eV": 0.58, "gap_type": "direct", "valence_top_at": "Γ", "conduction_bottom_at": "Γ", "least_direct_gap_eV": 0.58, "numerical_error_eV": 0.25, "quasiparticle_weight_at_valence_top": 0.72, "quasiparticle_weight_at_conduction_bottom": 0.75, "gap_between_the_same_states_in_HSE06_eV": 0.46, "gap_between_the_same_states_with_bare_exchange_eV": 6.2, "band_gap_with_spin_orbit_eV": null}, "ground_state": {"method": "r²SCAN+rVV10", "program": "dft", "energy_above_hull_meV_per_atom": 25, "band_gap_eV": 0.0, "band_gap_with_spin_orbit_eV": 0.0, "magnetic_order": "none"}, "notes_on_the_results": {"notes": ["On 64 k-points, with the screening and the empty bands cut off at 100 eV, G₀W₀'s gap is an unconverged 0.30 eV between the final edge states. Extrapolating the mesh, from 32 and 64 points, changes that by +0.05 eV. The DFT code's own correction for the incomplete basis, taken from two further runs on that finer mesh, one without it and one with it and with the program's own choice of bands and screening cutoff, changes it by +0.23 eV. The numerical error is about ±0.25 eV, mostly from the basis. The basis's share of that error isn't measured for this crystal, but is taken as 40% of the correction, and at least 0.25 eV.", "The compact d levels of Cu converge very slowly with the basis in GW, so where they form a band edge, the gap rests on the DFT code's correction for that basis, and may be off by a few tenths of an eV.", "The gap with spin–orbit coupling isn't given. The coupling's effect is taken from r²SCAN's band edges, and without a hybrid the crystal has hardly any gap.", "As is usual, this G₀W₀ takes only the self-energy's diagonal, and linearises the quasiparticle equation. The weights Z are from the runs without the basis correction.", "The DFT code gives the quasiparticle levels and their correction for the basis, and our own scripts extrapolate them in k-points and interpolate them onto a denser mesh of k-points."]}, "run_times": {"this_property": ["G₀W₀@HSE06 quasiparticle energies with their ground state (8 atoms, 32 k-points, 506 bands, 100 eV screening cutoff): 47 s on 16 vCPUs (AMD EPYC).", "G₀W₀@HSE06 quasiparticle energies with their ground state (8 atoms, 4×4×4 k-mesh, 506 bands, 100 eV screening cutoff): 66 s on 60 vCPUs (Intel Xeon).", "r²SCAN+rVV10 single point with band energies (8 atoms, 245 k-points, bands at 20 k-points): 13 s on 16 vCPUs (AMD EPYC).", "G₀W₀@HSE06 quasiparticle energies without the basis correction, with their ground state (8 atoms, 4×4×4 k-mesh, 506 bands, 100 eV screening cutoff): 22 min on 4 vCPUs (Intel Xeon).", "G₀W₀@HSE06 quasiparticle energies with the basis correction, with their ground state (8 atoms, 4×4×4 k-mesh, 334 bands, 100 eV screening cutoff): 17 min on 4 vCPUs (Intel Xeon).", "r²SCAN single point (8 atoms, 60 k-points): 14 s on 4 vCPUs (AMD EPYC).", "r²SCAN single point (8 atoms, 420 k-points): 17 s on 16 vCPUs (AMD EPYC).", "r²SCAN single point with band energies, 2 runs (8 atoms, 245 k-points): 28 s (bands at 294 k-points) and 62 s (bands at 1,052 k-points) on 16 vCPUs (AMD EPYC).", "r²SCAN single point with band energies, 2 runs (8 atoms, 245 k-points): 32 s (bands at 9 k-points) and 44 s (bands at 11 k-points) on 4 vCPUs (AMD EPYC).", "Together these used 4.5 vCPU-hours."]}}